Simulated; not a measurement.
{"formula": "CsGdCdSe3", "space_group": "Cmcm", "property": "lattice thermal conductivity", "of": {"temperature_K": 600}, "method": {"name": "the phonons' Boltzmann equation with three-phonon, four-phonon and isotope scattering but none by spins, and wave-like tunnelling between branches, on forces from r²SCAN+rVV10", "program": "The DFT code, phono3py 4.13 and FourPhonon 1.3, with our own scripts for the force constants", "known_error": "In our tests near 300 K, some in PBEsol, crystals that were too anharmonic for this method or had imaginary modes came out at 0.3 to 4 times the measured value."}, "notes": ["An element's sites are numbered in the order in which the structure lists them.", "Wavevectors q are in the reciprocal axes of the conventional cell. After ≡ comes the shortest equivalent one.", "The remaining notes are on the crystal's structure and ground state.", "The gap in r²SCAN+rVV10 is typically 20 to 30% too narrow, by our tests.", "r²SCAN+rVV10 can choose the wrong magnetic order, or give one to a crystal that really has none."], "caution": "Some of these results are doubtful; see the notes after them.", "values": {"conductivity_W_per_m_K": null}, "structure": {"cell": {"a": 4.281, "b": 15.797, "c": 11.156}, "sites": [["Cs", "4c", 0, 0.2571, 0.25], ["Gd", "4a", 0, 0, 0], ["Cd", "4c", 0, 0.5423, 0.25], ["Se", "4c", 0, 0.9403, 0.25], ["Se", "8f", 0, 0.3782, 0.5463]], "relaxed_in": "r²SCAN+rVV10", "starting_structure": "a measured one from the Crystallography Open Database"}, "ground_state": {"method": "r²SCAN+rVV10", "program": "dft", "energy_above_hull_meV_per_atom": 0, "magnetic_order": "antiferromagnetic"}, "notes_on_the_results": {"notes": ["The conductivity isn't settled, since in displacements as large as thermal motion's at 600 K the cubic forces are 30.3% of the harmonic ones, and we trust force constants of the lattice at rest only up to 30%. Its phonons' widths are on average 4.6% of their frequencies. The fitted force constants give no imaginary phonon.", "The solution itself came to 0.64 W/(m K), as a mean over directions. That and the figures below may be far off, and count as no values. In our tests, crystals that were too anharmonic mostly came out at 0.4 to 0.9 times their measured conductivities, but CuI at 4 times. The force constants were fitted to the forces in 58 randomly displaced supercells, with Born charges found by perturbation theory with PBEsol, on the crystal as relaxed in that.", "By direction, the solution came to 0.94 W/(m K) along a, 0.31 along b and 0.68 along c.", "The forces are those of the antiferromagnetic state that was calculated, at 0 K. Its spins then have less symmetry than the crystal, so the fit averages the force constants over their domains, and misses the harmonic forces by 0.6%. Heat that the spins carry is left out, and so is their scattering of phonons. That scattering would lower the lattice's part, above all where the spins are disordered. In our test at 300 K, MnF₂, MnO and MnTe, and NiO and Fe₂O₃ with a U, came out at 0.7 to 1.4 times their measured conductivities, but Cr₂O₃ at 3.4 times.", "The heat capacity is 1.31 MJ/(m³ K). In displacements as large as classical thermal motion's, the cubic forces are 30% of the harmonic ones. The strongest bonds set that figure, which says little of a loosely held atom. Over all the modes, most of which carry little heat, the phonons' widths are on average 4.6% of their frequencies, and would be 2.9% without four-phonon scattering. Four-phonon collisions make 24% of the scattering of those that carry the heat.", "Half of the heat is carried by phonons below 36 cm⁻¹, and nine tenths below 115, in a spectrum that reaches 215. Half is carried by free paths of over 5.4 nm, in modes that hold 2.4% of the heat capacity. Half is carried by phonons that are faster than 1.4 km/s, and half by those that live longer than 4.4 ps. These medians follow whichever modes still carry the heat, so more scattering can raise them. Those figures are of the mean over directions. In the worst one, half of the heat is carried by modes that hold 0.47% of the heat capacity, and the carriers' velocities have a median component that way of 0.83 km/s, and their lifetimes a median of 6.4 ps. In the best, those are 1.9%, 1.2 km/s and 3.9 ps.", "By frequency, in steps of 20 cm⁻¹ from zero, the shares of the heat are 23, 32, 20, 9, 6, 2, 3 and 2%, with 4% above 160. By branch, counted from the lowest at each wavevector, the first 6 carry 13, 17, 22, 8, 5 and 3%, and the other 30 together 32%.", "These are the 8 modes with the largest shares of the heat on this mesh of 750 wavevectors, each with its number of equivalent wavevectors, its frequency, speed and lifetime, and their joint share: branch 3 at q = (1/15, 0, 0), ×2, 17 cm⁻¹, 3.2 km/s, 39 ps, 4.1%; branch 2 at q = (0, 0, 1/5), ×2, 12 cm⁻¹, 2.0 km/s, 43 ps, 2.0%; branch 2 at q = (1/15, 0, 0), ×2, 11 cm⁻¹, 2.0 km/s, 45 ps, 1.8%; branch 3 at q = (0, 0, 1/5), ×2, 21 cm⁻¹, 3.2 km/s, 13 ps, 1.6%; branch 3 at q = (0, 1/5, 0), ×2, 10 cm⁻¹, 2.4 km/s, 36 ps, 1.6%; branch 2 at q = (1/15, 0, 1/5), ×4, 17 cm⁻¹, 2.0 km/s, 18 ps, 1.4%; branch 3 at q = (0, 1/5, 1/5), ×4, 22 cm⁻¹, 3.0 km/s, 8.0 ps, 1.4%; branch 3 at q = (1/15, 1/5, 0), ×4, 20 cm⁻¹, 3.0 km/s, 8.9 ps, 1.4%. The modes nearest Γ also stand for the longer waves that the mesh misses, so their shares, and those of the lowest frequencies, depend on the mesh. The four-phonon rates are sampled at random, so the lifetime and share of a mode that is scattered mostly that way can be far off.", "It would be 33% higher without four-phonon scattering, 1% higher with one isotope of each element, and 1% lower by relaxation times, which treat every collision as resisting the flow. Tunnelling between modes gives 17% of it, or 0.11 W/(m K), which is left out of the shares of the heat above. Our own correction for the longest sound waves, which phono3py's mesh samples poorly, gives 8% of the conductivity. In grains of 100 nm, whose walls scatter every phonon, it is 0.57 W/(m K), or 89% as much. That includes 0.11 W/(m K) of tunnelling, which was calculated again with the walls' scattering added to the modes' widths. Of the heat in those grains, tunnelling aside, half is carried below 40 cm⁻¹ and nine tenths below 123, and the lowest three branches carry 46%. With tunnelling, the conductivity within such a grain is 0.82 W/(m K) along a, 0.27 along b and 0.62 along c. Tunnelling isn't calculated again for the mean values without four-phonon scattering and with one isotope of each element, but is held at 0.11 W/(m K).", "By the fitted force constants, the lowest optical mode at Γ is 36 cm⁻¹, with 38% of its kinetic energy on Cs, 32% on Gd and 28% on Se (20% on Se2); and the lowest mode of the waves that double the cell, at the zone-boundary point q = (1, 0, 0) ≡ (0, 1, 0), is 21 cm⁻¹, moving the atoms mostly along c, with 42% of its kinetic energy on Se (24% on Se2 and 18% on Se1), 36% on Gd and 22% on Cd. Under 40 cm⁻¹ the fit can be off by tens of cm⁻¹, and can hide a weak instability. A mode can be low because its atoms are heavy, so these shares needn't show which atom is held most loosely.", "At 600 K its phonons are strongly damped. Heat then also shifts their frequencies, which is left out, and can change the value by a third or more.", "A separate calculation of its harmonic spectrum, by frozen waves, found no imaginary mode at its own wavevectors."]}, "run_times": {"this_property": ["Drawing of randomly displaced supercells: 1 s on 4 vCPUs (AMD EPYC).", "r²SCAN+rVV10 single point, 62 runs (spin-polarised): from 52 s (96 atoms, 2 k-points) to 4.4 min (120 atoms, 2×2×2 k-mesh) on 16 vCPUs (AMD EPYC), summing to 1.9 h.", "PBEsol single point (24 atoms, 12 k-points, spin-polarised): 27 s on 4 vCPUs (AMD EPYC).", "PBEsol single point (24 atoms, 60 k-points, spin-polarised): 24 s on 16 vCPUs (AMD EPYC).", "PBEsol relaxation (24 atoms, 12 k-points, spin-polarised, 5 steps): 17 s on 16 vCPUs (AMD EPYC).", "PBEsol single point with band energies, 2 runs (24 atoms, 60 k-points, spin-polarised): 42 s (bands at 30 k-points) and 58 s (bands at 51 k-points) on 16 vCPUs (AMD EPYC).", "PBEsol DFPT permittivity and Born charges with their ground state (24 atoms, 24 k-points, further k-points of its own for the field's response, spin-polarised): 4.4 min on 16 vCPUs (AMD EPYC).", "phono3py and FourPhonon, phonon Boltzmann transport with three-phonon scattering and randomly sampled four-phonon processes, after a fit of force constants to given forces (12 atoms, 750 three-phonon q-points): 4.0 min on 16 vCPUs (Intel Xeon).", "Together these used 33 vCPU-hours."]}}